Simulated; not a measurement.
{"material": "amorphous SiO₂/largely crystalline HfO₂ with an oxide layer of B", "family": "dipole layers between amorphous silica and largely crystalline hafnia", "design": {"dopant": "B", "codopant": null, "share": 50}, "added_cations_1e14_per_cm2": {"B": 7.26}, "method": "Learned potentials made this structure. NEP89 quenched the two films, and PET-MAD relaxed them, and then, with every mass set to 25 u, melted the middle of the stack at 5000 K, held it at 3200 K for 4.5 ps, cooled it to 1400 K in 9 ps and then to 100 K, and relaxed it. r²SCAN at 500 eV (PAW, Γ point, dipole correction) then relaxed it for up to 12 steps, towards 0.12 eV/Å. Atoms tagged 0 stayed where the potentials put them, and those tagged 2 moved as one body. A threshold shift is the vacuum step of a blank, which is the same stack with a layer of HfO₂, less this stack's.", "check_against_measurements": "This method missed its check: for six elements, differences between mean shifts were 0.32 V off, where 0.25 was allowed and predicting no change gives 0.44. That supports a large change's direction, and not its size. The other quantities are unchecked. No measured shift was compared for B.", "limits": "There is no silicon channel, gate metal or fixed charge, and the layer was put at the interface by hand. The potentials have no explicit long-range electrostatics. PET-MAD's energies favour large dipoles more than r²SCAN's do, so it probably exaggerates differences between layers. The slab's free faces can set its gap.", "note": "This is one small glass. Its step scatters by about 0.8 V from glass to glass, so only the mean of many is a prediction. A state's shares are as the DFT code divides it among the atoms, and another division would give other shares.", "caution": "Some of these results are doubtful; see the notes after them.", "zero_of_the_shifts": "The blank only adds HfO₂ to HfO₂, which should shift nothing, yet its vacuum step lies 0.26 ± 0.05 V from that of the stack with no layer, for an unknown cause. So the zero of these shifts is unsure by about that much, and those from the blank were mostly more negative than the measured ones. This layer's mean shift is negative from the blank and positive from the stack with no layer, so the calculation doesn't show which way it moves a threshold.", "threshold_shift_of_all_cells_V": {"mean": -0.07, "standard_error": 0.08, "cells": 127, "mean_from_the_stack_with_no_layer": 0.189}, "r2SCAN": {"vacuum_step_hafnia_less_silica_eV": -1.449, "slab_gap_eV": 4.272, "highest_filled_state_shares": {"O": 0.95, "Si": 0.0, "Hf": 0.03, "B": 0.02}, "lowest_empty_state_shares": {"O": 0.39, "Si": 0.0, "Hf": 0.61, "B": 0.0}, "threshold_shift_V": 0.422, "largest_force_left_eV_per_angstrom": 0.116, "dopants": {"B": {"effective_coordination_number": 2.85, "oxygen_bond_angstrom": 1.359, "share_of_its_oxygens_on_Si": 0.2, "share_of_its_oxygens_on_Hf": 0.65}}, "Si_O_Si_bridges": 46, "oxygens_on_one_Si": 4, "O_O_bonds": 0}, "structure_from_the_learned_potentials": {"cell_angstrom": [10.5, 10.5, 29.0], "elements": "O Si O Si O O O O O O Si O Si O O O O Si O Si O O O Si O O Si O O O O Si Si Si O O Si O Si O O O O O O O Si Si Si O Si O Si Si O Si O O O O Si O Si Si O O O O O O Si O O Hf O O O O O O O Hf O O Hf O O Hf Hf Hf Hf O O O O O Hf O O O O O Hf O Hf Hf Hf O Hf O Hf Hf O O O Hf O Hf Hf O O O O Hf O O O O O O Hf O O Hf O O Hf O O Hf Hf O O O O O O O B B O O B B O O O B O O B O B B", "tags": "10001100010110110101101110011001111100011100111000100111100001000000010011211212221112221112221121211221212112211211211221221222211222112112221111111111111111111111", "positions_angstrom": [[1.066, 2.932, 10.553], [8.499, 0.38, 6.632], [6.005, 5.307, 8.224], [9.253, 5.872, 7.167], [6.868, 2.142, 12.319], [6.802, 3.709, 10.265], [2.183, 1.842, 8.412], [8.112, 10.235, 8.075], [0.698, 2.908, 6.492], [6.829, 8.737, 9.288], [9.8, 2.844, 7.339], [9.762, 5.011, 10.954], [0.937, 1.673, 9.534], [5.594, 0.103, 7.605], [2.585, 4.9, 11.825], [8.728, 0.085, 11.794], [1.512, 9.627, 8.081], [3.887, 8.032, 11.205], [10.091, 1.973, 8.676], [8.211, 7.832, 9.532], [4.295, 4.209, 9.839], [7.318, 10.379, 5.62], [6.928, 0.927, 10.012], [4.076, 4.962, 11.263], [5.004, 9.25, 11.395], [7.854, 5.862, 6.334], [1.434, 7.113, 6.317], [0.183, 8.948, 12.463], [2.81, 8.341, 10.04], [1.994, 0.681, 6.052], [9.397, 4.352, 7.705], [10.41, 7.595, 13.361], [10.037, 9.785, 11.202], [10.33, 3.551, 11.416], [9.08, 6.882, 12.8], [3.379, 8.478, 12.729], [5.011, 2.874, 6.417], [5.503, 6.865, 6.116], [4.252, 7.87, 6.124], [7.728, 6.704, 10.606], [1.1, 6.5, 13.257], [0.608, 0.328, 10.462], [9.069, 6.907, 8.43], [4.816, 9.271, 5.408], [9.44, 8.726, 10.137], [4.453, 6.539, 11.08], [6.586, 3.694, 11.907], [2.5, 8.381, 8.473], [2.096, 2.129, 6.808], [8.59, 2.023, 6.609], [1.65, 4.98, 13.15], [5.71, 4.23, 5.836], [5.738, 3.947, 9.1], [8.561, 5.847, 11.688], [7.638, 4.767, 12.484], [7.902, 1.382, 11.29], [0.462, 3.868, 12.905], [1.685, 7.072, 7.937], [0.053, 6.23, 6.199], [9.991, 10.393, 6.326], [1.025, 9.971, 6.551], [5.102, 4.204, 12.284], [6.66, 10.376, 8.787], [6.28, 5.552, 6.623], [3.852, 8.416, 7.591], [5.303, 1.534, 5.535], [3.381, 3.003, 6.383], [5.571, 2.79, 7.961], [1.128, 8.597, 5.722], [9.108, 2.498, 11.229], [5.718, 0.02, 5.982], [2.946, 6.941, 5.632], [1.126, 2.73, 19.803], [8.153, 9.512, 18.092], [6.441, 9.21, 21.772], [4.08, 4.199, 16.193], [9.894, 0.087, 18.092], [6.439, 3.963, 21.773], [1.997, 1.017, 17.8], [8.192, 3.637, 23.584], [8.191, 8.888, 23.585], [4.689, 5.078, 22.067], [2.362, 5.874, 17.758], [1.234, 0.128, 19.965], [10.057, 1.526, 19.512], [9.94, 9.211, 21.768], [1.198, 1.195, 23.531], [8.19, 10.326, 22.058], [1.162, 4.176, 18.202], [2.971, 1.685, 19.489], [8.375, 4.068, 18.367], [9.943, 1.237, 21.577], [4.692, 1.195, 23.531], [2.938, 3.964, 21.774], [6.457, 0.249, 17.858], [1.446, 9.769, 16.125], [4.692, 10.325, 22.059], [4.491, 10.425, 19.839], [1.188, 3.635, 23.592], [8.299, 6.881, 15.964], [3.3, 1.097, 14.787], [6.44, 6.487, 21.582], [2.94, 7.741, 23.163], [8.107, 5.383, 19.933], [2.94, 2.488, 23.158], [1.665, 1.196, 15.845], [9.941, 2.491, 23.159], [4.861, 2.628, 19.918], [1.18, 9.556, 18.05], [1.186, 8.888, 23.586], [1.19, 5.076, 22.066], [9.94, 6.784, 19.469], [8.255, 7.954, 19.537], [2.943, 1.241, 21.571], [8.062, 0.09, 19.871], [2.818, 6.793, 19.349], [4.686, 3.635, 23.587], [6.488, 6.784, 19.433], [4.819, 3.879, 18.007], [9.944, 3.96, 21.772], [8.183, 1.198, 23.529], [1.187, 5.439, 19.97], [1.196, 6.448, 23.535], [1.189, 10.327, 22.058], [9.79, 8.151, 17.33], [2.945, 6.491, 21.579], [2.939, 9.216, 21.777], [9.94, 6.487, 21.582], [8.192, 6.447, 23.537], [6.978, 5.643, 17.582], [6.506, 1.601, 19.476], [6.439, 1.238, 21.573], [4.692, 8.885, 23.585], [6.441, 7.739, 23.163], [8.275, 2.646, 19.828], [9.924, 5.44, 18.002], [9.941, 7.743, 23.161], [4.825, 5.478, 19.445], [1.052, 7.929, 19.378], [6.438, 2.49, 23.157], [8.192, 5.077, 22.064], [4.691, 6.444, 23.541], [3.178, 8.854, 18.507], [9.951, 2.903, 17.883], [1.788, 3.378, 16.241], [2.581, 4.663, 14.416], [3.006, 3.501, 18.613], [5.266, 0.146, 15.822], [4.416, 9.416, 12.659], [2.844, 4.096, 15.634], [4.887, 8.041, 19.752], [10.189, 1.177, 15.101], [4.428, 0.347, 14.751], [9.453, 7.661, 16.059], [10.179, 7.922, 14.943], [6.773, 7.923, 17.519], [4.577, 1.64, 17.605], [7.34, 6.819, 16.928], [4.857, 10.262, 13.587], [8.368, 10.16, 15.976], [5.38, 0.701, 17.053], [6.694, 3.062, 17.917], [9.286, 0.395, 15.529], [4.22, 9.17, 19.332]]}, "structure_after_r2SCAN": {"cell_angstrom": [10.5, 10.5, 29.0], "elements": "O Si O Si O O O O O O Si O Si O O O O Si O Si O O O Si O O Si O O O O Si Si Si O O Si O Si O O O O O O O Si Si Si O Si O Si Si O Si O O O O Si O Si Si O O O O O O Si O O Hf O O O O O O O Hf O O Hf O O Hf Hf Hf Hf O O O O O Hf O O O O O Hf O Hf Hf Hf O Hf O Hf Hf O O O Hf O Hf Hf O O O O Hf O O O O O O Hf O O Hf O O Hf O O Hf Hf O O O O O O O B B O O B B O O O B O O B O B B", "tags": "10001100010110110101101110011001111100011100111000100111100001000000010011211212221112221112221121211221212112211211211221221222211222112112221111111111111111111111", "positions_angstrom": [[1.06, 2.964, 10.527], [8.499, 0.38, 6.632], [6.005, 5.307, 8.224], [9.253, 5.872, 7.167], [6.876, 2.188, 12.311], [6.81, 3.728, 10.26], [2.183, 1.842, 8.412], [8.112, 10.235, 8.075], [0.698, 2.908, 6.492], [6.817, 8.74, 9.265], [9.8, 2.844, 7.339], [9.749, 5.052, 10.907], [0.942, 1.695, 9.523], [5.594, 0.103, 7.605], [2.565, 4.995, 11.638], [8.722, 0.13, 11.756], [1.512, 9.627, 8.081], [3.933, 8.093, 11.165], [10.091, 1.973, 8.676], [8.202, 7.846, 9.507], [4.3, 4.248, 9.807], [7.318, 10.379, 5.62], [6.925, 0.957, 9.992], [4.098, 5.031, 11.21], [4.987, 9.374, 11.205], [7.854, 5.862, 6.334], [1.434, 7.113, 6.317], [0.199, 9.029, 12.387], [2.797, 8.316, 10.039], [1.994, 0.681, 6.052], [9.397, 4.352, 7.705], [10.436, 7.674, 13.255], [10.02, 9.834, 11.14], [10.329, 3.601, 11.376], [9.098, 6.94, 12.746], [3.474, 8.614, 12.672], [5.011, 2.874, 6.417], [5.503, 6.865, 6.116], [4.252, 7.87, 6.124], [7.707, 6.731, 10.59], [1.131, 6.612, 13.075], [0.614, 0.355, 10.434], [9.069, 6.907, 8.43], [4.816, 9.271, 5.408], [9.42, 8.761, 10.099], [4.526, 6.604, 11.089], [6.586, 3.738, 11.899], [2.5, 8.381, 8.473], [2.096, 2.129, 6.808], [8.59, 2.023, 6.609], [1.674, 5.099, 12.981], [5.71, 4.23, 5.836], [5.738, 3.947, 9.1], [8.559, 5.886, 11.66], [7.642, 4.812, 12.473], [7.896, 1.431, 11.264], [0.495, 3.959, 12.845], [1.685, 7.072, 7.937], [0.053, 6.23, 6.199], [9.991, 10.393, 6.326], [1.025, 9.971, 6.551], [5.096, 4.256, 12.246], [6.66, 10.376, 8.787], [6.28, 5.552, 6.623], [3.852, 8.416, 7.591], [5.303, 1.534, 5.535], [3.381, 3.003, 6.383], [5.571, 2.79, 7.961], [1.128, 8.597, 5.722], [9.109, 2.544, 11.223], [5.718, 0.02, 5.982], [2.946, 6.941, 5.632], [1.092, 3.031, 19.532], [8.117, 9.8, 17.826], [6.414, 9.522, 21.497], [4.111, 4.462, 16.001], [9.858, 0.367, 17.821], [6.412, 4.276, 21.499], [1.937, 1.323, 17.526], [8.165, 3.95, 23.31], [8.164, 9.201, 23.31], [4.662, 5.39, 21.792], [2.373, 6.179, 17.502], [1.202, 0.433, 19.687], [10.032, 1.823, 19.229], [9.913, 9.524, 21.494], [1.171, 1.507, 23.257], [8.163, 10.639, 21.784], [1.147, 4.465, 17.943], [2.946, 1.977, 19.211], [8.346, 4.353, 18.096], [9.916, 1.549, 21.303], [4.665, 1.507, 23.256], [2.91, 4.277, 21.499], [6.446, 0.546, 17.547], [1.412, 10.076, 15.845], [4.665, 10.638, 21.785], [4.466, 10.732, 19.566], [1.161, 3.948, 23.317], [8.275, 7.125, 15.758], [3.251, 1.446, 14.536], [6.414, 6.8, 21.308], [2.913, 8.054, 22.889], [8.085, 5.678, 19.66], [2.913, 2.801, 22.884], [1.604, 1.498, 15.577], [9.914, 2.803, 22.885], [4.852, 2.928, 19.653], [1.155, 9.846, 17.778], [1.159, 9.201, 23.311], [1.163, 5.388, 21.792], [9.915, 7.088, 19.192], [8.211, 8.251, 19.289], [2.916, 1.554, 21.297], [8.023, 0.385, 19.593], [2.795, 7.102, 19.089], [4.659, 3.948, 23.313], [6.465, 7.09, 19.189], [4.813, 4.207, 17.822], [9.916, 4.273, 21.498], [8.156, 1.511, 23.254], [1.167, 5.75, 19.693], [1.17, 6.76, 23.261], [1.162, 10.64, 21.784], [9.756, 8.4, 17.139], [2.918, 6.804, 21.305], [2.912, 9.528, 21.502], [9.913, 6.799, 21.307], [8.165, 6.759, 23.263], [6.896, 5.931, 17.344], [6.48, 1.89, 19.192], [6.412, 1.55, 21.298], [4.665, 9.197, 23.31], [6.414, 8.051, 22.889], [8.256, 2.947, 19.555], [9.905, 5.727, 17.745], [9.914, 8.056, 22.886], [4.787, 5.782, 19.263], [1.026, 8.234, 19.121], [6.411, 2.802, 22.882], [8.165, 5.389, 21.79], [4.664, 6.757, 23.267], [3.148, 9.177, 18.234], [9.929, 3.191, 17.603], [1.797, 3.674, 16.017], [2.687, 4.855, 14.187], [2.989, 3.797, 18.379], [5.283, 0.548, 15.487], [4.421, 9.629, 12.47], [2.894, 4.34, 15.429], [4.88, 8.363, 19.454], [10.116, 1.478, 14.833], [4.393, 0.722, 14.452], [9.451, 7.85, 15.892], [10.269, 8.013, 14.83], [6.731, 8.22, 17.248], [4.549, 1.91, 17.365], [7.281, 7.1, 16.686], [4.762, 10.634, 13.269], [8.374, 10.362, 15.694], [5.366, 1.025, 16.758], [6.668, 3.344, 17.657], [9.249, 0.644, 15.245], [4.198, 9.483, 19.049]]}, "notes_on_the_results": {"known_limit": "The melt's height was fixed by an assumed volume for each oxide, mostly near its crystal's, so the added thickness largely repeats that input, and says little about which volumes suit a glass. Also, the blank's own HfO₂ opens about two Si–O–Si bridges a cell, and leaves about four more oxygens on one Si, so a gain in bridges against the blank needn't mean that a layer makes any. "}, "run_times": ["melt and quench of 2 cells with the learned potential PET-MAD, 64 runs (164 atoms): 2,351 to 4,803 s each on 4 vCPUs (AMD EPYC, Intel Xeon).", "r²SCAN relaxation, 128 runs (164 atoms): 96 to 655 s each on 16 vCPUs (AMD EPYC, Intel Xeon).", "HSE06 single point, 4 runs (164 atoms): 414 to 902 s each on 16 vCPUs (AMD EPYC, Intel Xeon)."]}